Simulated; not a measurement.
{"reaction": "[TaO(OH)₃(H₂O)₂] + C₂H₅NO₂ ⇌ [Ta(C₂H₄NO₂)(OH)₄] + 2 H₂O", "what": "Exchange of hydroxide, oxide or water for C₂H₅NO₂, to give Ta(V) with 1 × acetohydroxamate, at a net charge of 0", "ligand": {"name": "acetohydroxamate", "as_a_neutral_molecule": "C₂H₅NO₂", "SMILES_without_its_movable_protons,_and_with_its_donors_numbered": "CC(=[O:1])[N-:3][O-:2]"}, "about": "An equilibrium in water at 25 °C and infinite dilution, of the sort that decides what wet etches, cleans and polishes dissolve and keep in solution. A complex here has one central atom, and is given in its lowest form found, with whatever number of bound waters that has. Ions and ligands are crossed to fill series, so many of these species would really precipitate, polymerise or react further, or form too slowly to be seen, and none of that is considered.", "series": ["Exchange of hydroxide, oxide or water for C₂H₅NO₂, to give M(V) with 1 × acetohydroxamate, at a net charge of 0", "Exchange of hydroxide, oxide or water for L, with a charge of 0, to give Ta(V) with 1 × L, at a net charge of 0", "Exchange of hydroxide, oxide or water for C₂H₅NO₂, to give Ta(V) with n × acetohydroxamate, at a net charge of 0", "Exchange of hydroxide, oxide or water for C₂H₅NO₂, to give Ta(V) with 1 × acetohydroxamate, at a net charge of q"], "method": {"solvent": "There are two models of the water, both inside a continuum. The fuller one gives each solute 12 explicit outer waters, beyond any that are bound to its centre. The other has no outer waters. The continuum has no hydrogen bonds, and hydrates small or highly charged ions too weakly, so without outer waters a reaction that neutralises charge is often too favourable by many powers of ten.", "structures": "The learned potential OrbMol-v2, with a cheap continuum and corrections from DFT, searched the number of bound waters, the donors, the protons' places, the shape and the conformation. The lowest forms were then relaxed in B3LYP-D4 by PySCF, in C-PCM water with SMD's radii, with def2-SVP on H to F, def2-TZVP on heavier atoms (less the main groups' f functions), and diffuse functions on N, chalcogens and halogens. They were ranked by their free energy in ωB97M-V, the main method, less 8 kJ/mol for each bound water, which is our estimate of its gain from outer waters. The lowest was given outer waters, as were any close second and any likely form with one or two more bound waters, which may last only among outer ones. The lowest of those was then taken, by that method and the potential's vibrations, or by DFT's own where those were in doubt. It's used in every method. The model with no outer waters uses the form from which that cluster was begun, which needn't be its own lowest. Except under its clusters, a species is described below as it is with no outer waters.", "outer_waters": "The learned potential searched about 250 arrangements of the outer waters on that form, and B3LYP-D4 relaxed the whole of the likeliest cluster in which the solute keeps its protons and ligands. Its vibrations are from one-sided differences of DFT's forces, less the potential's estimate of their anharmonic error. A solute X has the chemical potential of X(H₂O)₁₂, less that of (H₂O)₁₂ at a twelfth of the liquid's concentration. One minimum so stands for the liquid's many arrangements. Bound waters may come off as it relaxes, which leaves more than 12 outer ones, and those further ones are subtracted at water's own chemical potential. The solute's conformation isn't searched again among the waters, so it may keep an inner hydrogen bond that they would really open. A free ligand, or an ion with only water's ligands, usually has the mean of two or three independent searches. Any CCSD(T) value with outer waters is ωB97M-V's, plus what CCSD(T) changes in the reaction without them, in which each proton is for this counted as H₃O⁺ less H₂O. There is none if a species has another form among the waters.", "free_energies": "All methods share the terms for nuclear motion: a rigid rotor with B3LYP-D4's unscaled harmonic vibrations, from differences of its forces, with Grimme's free-rotor entropy for modes under about 100 cm⁻¹. Small imaginary wavenumbers, which waters' nearly free turns often give, count as real. The terms include the spin's multiplicity and the symmetry number, which for a complex and its clusters is that of its donors on the nearest ideal polyhedron, halved if it's chiral and its ligand isn't. A linear complex has the whole molecule's, if that is larger. Other forms, conformers and orbital degeneracy aren't counted. Solutes are at 1 mol/L, and water is the pure liquid.", "stand_ins": "So it searched again, with a closed-shell element standing in for the centre, for the outer waters of [TaO(OH)₃(H₂O)₂], and for the outer waters of [Ta(C₂H₄NO₂)(OH)₄]. DFT relaxed both results with the real element, and the second was taken if it was clearly lower or a new form.", "energies": "Final energies are single points by PySCF, in the def2-TZVPD basis with density fitting, in SMD's continuum of water at 25 °C, with SMD18's radii for Br and I and at least 2 Å for each metal. Elements past Kr have def2's scalar-relativistic core potentials, and there is no other relativity, no spin–orbit coupling and no counterpoise correction. The second continuum is C-PCM, with 1.2 times the van der Waals radii (1.32 Å for H, and at least 2.4 Å for metals) and no surface tensions. The values in a vacuum are on the same structures. There most ions with two or more negative charges don't bind their last electrons, which only the basis holds in. CCSD(T) is a composite estimate of its basis limit in a vacuum, with ωB97M-V's solvation energy added: Hartree–Fock in quadruple zeta, MP2's correlation extrapolated from triple and quadruple zeta (both by PySCF), and Psi4's DLPNO-CCSD(T) less its local MP2 in triple zeta, with its normal cut-offs, but for a tight one on pairs and looser ones on triples. The bases are jun-cc-pV(n+d)Z for H, B to F and Al to Cl, cc-pwCVnZ for the d block, and aug-cc-pwCVnZ less its highest diffuse shell for the heavier p block, with core potentials from Cu on. The d block's outer cores and the heavier p block's d shells are correlated, and other cores are frozen. On 14 small reactions of ours, the local approximation was 0.014 eV (0.6% of their mean size) from canonical CCSD(T) on average, and at most 0.04 eV (3%), and bound every complex a little too weakly. The local approximation can err more for a metal's oxo ions than for other species. On seven such reactions it was within 0.04 eV of canonical CCSD(T) for four, and off by 1.0, 2.2 and 2.3 powers of ten for the rest, the last being for HMnO₄'s pKa with no outer waters, which it puts at −2.0 against the canonical −4.3 (about 50% off).", "water": "With outer waters, a water molecule's chemical potential is the step from (H₂O)₁₂ to (H₂O)₁₃, by the means of about 16 searches of each. Without them, it's that of one molecule in the continuum, at 55.34 mol/L.", "properties": "Charges, spins and Wiberg's bond orders are of ωB97M-V's orbitals in SMD, in intrinsic atomic orbitals that are built on the free atoms' Hartree–Fock orbitals. The frontier levels are that calculation's too, where the lowest empty one is often a diffuse state, and the dipole is about the centre of mass.", "tests": "Of 464 species that were searched again with twice the starts, 13 came out over 14 kJ/mol lower with outer waters, which is 2.5 powers of ten in a constant, and 13 as much higher. The largest fall was 25 kJ/mol. Of 925 searches of outer waters on ions that had several, 1 ended over 25 kJ/mol above their middle one, or the lower of two. Such a stray is left out, but wouldn't be noticed in a complex with a ligand, which nearly always has only one. In 189 reactions with no outer waters, ωB97M-V/def2-QZVPPD was 2.9 kJ/mol from the main method on average (4.2% of their free energies' mean size). In 189 reactions with no outer waters, ωB97M-V by Psi4 was 0.9 kJ/mol from the main method on average (1.3% of their free energies' mean size).", "runs": "The runs below include those on rival forms, whose warnings needn't apply to the forms that are used."}, "results": [{"model": "with 12 outer waters", "equation": "[TaO(OH)₃(H₂O)₂] + C₂H₅NO₂ ⇌ [Ta(C₂H₄NO₂)(OH)₄] + 2 H₂O", "known_error": "We found too few measured constants of this sort to check it. As a rough guide, this is the check of our binding constants. Against 553 binding constants that were measured, or follow from measured constants, ωB97M-V's values with 12 outer waters were 2.5 powers of ten off on average (50% of their mean size), with a mean error of +1.8.", "scatter": "Independent searches of one solute's outer waters scatter by about 6 kJ/mol, which here is a standard deviation of about 1.4 in the value.", "log₁₀ K of exchange": {"ωB97M-V": 6.4, "PBE0-D3(BJ)": 7.3, "r²SCAN-D4": 7.8}}, {"model": "with no outer waters", "equation": "[TaO(OH)₃(H₂O)₂] + C₂H₅NO₂ ⇌ [Ta(C₂H₄NO₂)(OH)₄] + 2 H₂O", "known_error": "We found too few measured constants of this sort to check it. As a rough guide, this is the check of our binding constants. Against 553 binding constants that were measured, or follow from measured constants, ωB97M-V's values with no outer waters were 9.3 powers of ten off on average (185% of their mean size), with a mean error of +9.3.", "log₁₀ K of exchange": {"ωB97M-V": 9.5, "PBE0-D3(BJ)": 9.7, "r²SCAN-D4": 9.8, "LC-ωPBE-D3(BJ)": 10.4}, "in_another_continuum": {"ωB97M-V in C-PCM": 11.7}}], "free_energy's_parts_kJ_per_mol": {"ωB97M-V energy in a vacuum": -154.7, "ωB97M-V SMD solvation": 110.3, "B3LYP-D4 nuclear motion, with spin and symmetry": -9.9, "total with no outer waters": -54.3, "ωB97M-V change to the model with outer waters": 17.9, "total with 12 outer waters": -36.4}, "species": [{"species": "[TaO(OH)₃(H₂O)₂]", "spin": "singlet", "coordination_number": 6, "shape": "distorted octahedral", "opposite_each_other": ["H₂O and O", "H₂O and OH", "OH and OH"], "bonds_to_the_centre": [{"donor": "O", "B3LYP-D4_lengths_Å": [1.771], "ωB97M-V_bond_orders": [1.7]}, {"donor": "OH", "B3LYP-D4_lengths_Å": [1.96, 1.98, 1.981], "ωB97M-V_bond_orders": [0.83, 0.78, 0.77]}, {"donor": "H₂O", "B3LYP-D4_lengths_Å": [2.268, 2.445], "ωB97M-V_bond_orders": [0.3, 0.19]}], "ωB97M-V_charges_e": {"Ta": 1.89, "OH, on average": -0.46, "H₂O, on average": 0.16, "O": -0.81}, "most_positive_proton": {"on": "O", "ωB97M-V_charge_e": 0.441, "B3LYP-D4_bond_length_Å": 0.971}, "ωB97M-V_levels_eV": {"highest filled": -10.552, "lowest empty": 0.612}, "ωB97M-V_dipole_D": 18.75, "ωB97M-V_SMD_solvation_energy_kJ_per_mol": -246.6, "CCSD_T1_diagnostic": 0.0189, "B3LYP-D4_zero_point_energy_kJ_per_mol": 237.2, "symmetry_number": 1, "searched": {"relaxations by the learned potential": 264, "constitutions ranked by DFT": 14, "forms that DFT began to relax": 7}, "other_forms": [{"form": "[Ta(OH)₅(H₂O)]", "spin": "singlet", "shape": "octahedral", "donors": {"OH": 5, "H₂O": 1}, "free_energy_above_it_with_no_outer_waters_kJ_per_mol": {"ωB97M-V": -6.3, "PBE0-D3(BJ)": -4.6, "r²SCAN-D4": -7.1, "LC-ωPBE-D3(BJ)": -8.1}}, {"form": "[Ta(OH)₅]", "spin": "singlet", "shape": "trigonal bipyramidal", "donors": {"OH": 5}, "free_energy_above_it_with_no_outer_waters_kJ_per_mol": {"ωB97M-V": 4.1, "PBE0-D3(BJ)": -0.4, "r²SCAN-D4": 3.8, "LC-ωPBE-D3(BJ)": -0.5}}], "forms_compared_with_outer_waters": {"about": "Each is from its own search, and as DFT left it. Their free energies are by ωB97M-V and the learned potential's vibrations, and are unsure by about 10 kJ/mol. ", "forms": [{"form": "[TaO(OH)₃(H₂O)₂]", "spin": "singlet", "shape": "octahedral", "donors": {"OH": 3, "H₂O": 2, "O": 1}, "free_energy_kJ_per_mol": 0}, {"form": "[Ta(OH)₅(H₂O)]", "spin": "singlet", "shape": "octahedral", "donors": {"OH": 5, "H₂O": 1}, "free_energy_kJ_per_mol": 1}]}, "its_clusters_with_outer_waters": [{"hydrogen_bonds_given_to_the_outer_waters": 6, "hydrogen_bonds_taken_from_them": 4, "ωB97M-V_charge_on_them_e": 0.1, "B3LYP-D4_bonds_to_the_centre_Å": {"O": [1.796], "OH": [1.96, 1.962, 2.007], "H₂O": [2.196, 2.381]}, "ωB97M-V_chemical_potential_less_that_with_no_outer_waters_kJ_per_mol": -24.8}, {"hydrogen_bonds_given_to_the_outer_waters": 7, "hydrogen_bonds_taken_from_them": 6, "ωB97M-V_charge_on_them_e": 0.1, "B3LYP-D4_bonds_to_the_centre_Å": {"O": [1.787], "OH": [1.928, 1.988, 2.009], "H₂O": [2.242, 2.423]}, "ωB97M-V_chemical_potential_less_that_with_no_outer_waters_kJ_per_mol": -14.5}]}, {"species": "C₂H₅NO₂", "spin": "singlet", "the_ligands'_movable_protons_are_on": {"amide N": 1, "O on N": 1}, "most_positive_proton": {"on": "O", "ωB97M-V_charge_e": 0.414, "B3LYP-D4_bond_length_Å": 0.982}, "ωB97M-V_most_negative_donor's_charge_e": -0.68, "ωB97M-V_levels_eV": {"highest filled": -9.437, "lowest empty": 1.103}, "ωB97M-V_dipole_D": 4.94, "ωB97M-V_SMD_solvation_energy_kJ_per_mol": -39.8, "CCSD_T1_diagnostic": 0.0153, "B3LYP-D4_zero_point_energy_kJ_per_mol": 201.1, "symmetry_number": 1, "searched": {"relaxations by the learned potential": 132, "constitutions ranked by DFT": 3, "forms that DFT began to relax": 4}, "its_clusters_with_outer_waters": [{"hydrogen_bonds_given_to_the_outer_waters": 2, "hydrogen_bonds_taken_from_them": 3, "ωB97M-V_charge_on_them_e": -0.04, "ωB97M-V_chemical_potential_less_that_with_no_outer_waters_kJ_per_mol": 6.0}, {"hydrogen_bonds_given_to_the_outer_waters": 2, "hydrogen_bonds_taken_from_them": 3, "ωB97M-V_charge_on_them_e": 0.0, "ωB97M-V_chemical_potential_less_that_with_no_outer_waters_kJ_per_mol": 9.5}, {"hydrogen_bonds_given_to_the_outer_waters": 2, "hydrogen_bonds_taken_from_them": 3, "ωB97M-V_charge_on_them_e": -0.02, "ωB97M-V_chemical_potential_less_that_with_no_outer_waters_kJ_per_mol": 3.8}]}, {"species": "[Ta(C₂H₄NO₂)(OH)₄]", "spin": "singlet", "coordination_number": 6, "shape": "distorted octahedral", "opposite_each_other": ["O on N of C₂H₄NO₂ and OH", "OH and OH", "OH and carbonyl O of C₂H₄NO₂"], "bonds_to_the_centre": [{"donor": "O on N of C₂H₄NO₂", "B3LYP-D4_lengths_Å": [2.127], "ωB97M-V_bond_orders": [0.51]}, {"donor": "carbonyl O of C₂H₄NO₂", "B3LYP-D4_lengths_Å": [2.151], "ωB97M-V_bond_orders": [0.45]}, {"donor": "OH", "B3LYP-D4_lengths_Å": [1.911, 1.957, 1.963, 1.965], "ωB97M-V_bond_orders": [0.97, 0.85, 0.83, 0.85]}], "ωB97M-V_charges_e": {"Ta": 1.98, "C₂H₄NO₂": -0.34, "OH, on average": -0.41}, "the_ligands'_movable_protons_are_on": {"amide N": 1}, "most_positive_proton": {"on": "O", "ωB97M-V_charge_e": 0.424, "B3LYP-D4_bond_length_Å": 0.969}, "ωB97M-V_levels_eV": {"highest filled": -9.278, "lowest empty": 0.789}, "ωB97M-V_dipole_D": 10.51, "ωB97M-V_SMD_solvation_energy_kJ_per_mol": -114.6, "CCSD_T1_diagnostic": 0.0191, "B3LYP-D4_zero_point_energy_kJ_per_mol": 311.6, "symmetry_number": 1, "searched": {"relaxations by the learned potential": 176, "constitutions ranked by DFT": 32, "forms that DFT began to relax": 9}, "other_forms": [{"form": "[TaO(C₂H₄NO₂)(OH)₂(H₂O)]", "spin": "singlet", "shape": "octahedral", "donors": {"carbonyl O of C₂H₄NO₂": 1, "O on N of C₂H₄NO₂": 1, "OH": 2, "H₂O": 1, "O": 1}, "the_ligands'_movable_protons_are_on": {"amide N": 1}, "free_energy_above_it_with_no_outer_waters_kJ_per_mol": {"ωB97M-V": 4.2, "PBE0-D3(BJ)": 4.1, "r²SCAN-D4": 7.0, "LC-ωPBE-D3(BJ)": 6.3}}, {"form": "[Ta(C₂H₄NO₂)(OH)₄(H₂O)]", "spin": "singlet", "shape": "pentagonal bipyramidal", "donors": {"carbonyl O of C₂H₄NO₂": 1, "O on N of C₂H₄NO₂": 1, "H₂O": 1, "OH": 4}, "the_ligands'_movable_protons_are_on": {"amide N": 1}, "free_energy_above_it_with_no_outer_waters_kJ_per_mol": {"ωB97M-V": 22.4, "PBE0-D3(BJ)": 28.2, "r²SCAN-D4": 21.1, "LC-ωPBE-D3(BJ)": 28.5}}], "B3LYP-D4_harmonic_wavenumbers_cm⁻¹": "61 73 102 114 149 171 177 207 219 234 237 266 269 282 308 335 405 429 459 478 483 537 552 564 579 634 655 659 679 694 1000 1029 1038 1137 1326 1369 1412 1424 1536 1636 3049 3134 3165 3560 3803 3815 3831 3832", "B3LYP-D4_atoms_Å": "Ta 0.000 0.000 0.000; C 0.082 3.573 -2.589; C 0.174 2.225 -1.968; O -0.163 2.009 -0.750; N 0.610 1.186 -2.648; O 0.674 -0.010 -2.018; H 0.707 4.274 -2.015; H 0.411 3.557 -3.636; H -0.960 3.922 -2.532; O -0.668 0.257 1.830; O 0.405 -1.867 -0.046; O -1.862 -0.115 -0.612; O 1.731 0.641 0.652; H 0.912 1.218 -3.623; H 2.000 1.559 0.799; H -1.620 0.158 1.985; H -2.482 0.619 -0.727; H 0.746 -2.409 -0.774", "forms_compared_with_outer_waters": {"about": "Each is from its own search, and as DFT left it. Their free energies are by ωB97M-V and the learned potential's vibrations, and are unsure by about 10 kJ/mol. ", "forms": [{"form": "[Ta(C₂H₄NO₂)(OH)₄]", "spin": "singlet", "shape": "octahedral", "donors": {"carbonyl O of C₂H₄NO₂": 1, "O on N of C₂H₄NO₂": 1, "OH": 4}, "the_ligands'_movable_protons_are_on": {"amide N": 1}, "free_energy_kJ_per_mol": 0}, {"form": "[TaO(C₂H₄NO₂)(OH)₂(H₂O)]", "spin": "singlet", "shape": "octahedral", "donors": {"carbonyl O of C₂H₄NO₂": 1, "O on N of C₂H₄NO₂": 1, "OH": 2, "H₂O": 1, "O": 1}, "the_ligands'_movable_protons_are_on": {"amide N": 1}, "free_energy_kJ_per_mol": 12}, {"form": "[Ta(C₂H₄NO₂)(OH)₄(H₂O)]", "spin": "singlet", "shape": "pentagonal bipyramidal", "donors": {"carbonyl O of C₂H₄NO₂": 1, "O on N of C₂H₄NO₂": 1, "OH": 4, "H₂O": 1}, "the_ligands'_movable_protons_are_on": {"amide N": 1}, "free_energy_kJ_per_mol": 33}]}, "its_clusters_with_outer_waters": [{"hydrogen_bonds_given_to_the_outer_waters": 4, "hydrogen_bonds_taken_from_them": 5, "ωB97M-V_charge_on_them_e": 0.03, "B3LYP-D4_bonds_to_the_centre_Å": {"O on N of C₂H₄NO₂": [2.101], "carbonyl O of C₂H₄NO₂": [2.199], "OH": [1.888, 1.92, 1.953, 2.04]}, "ωB97M-V_chemical_potential_less_that_with_no_outer_waters_kJ_per_mol": -13.3}], "the_first_cluster's_B3LYP-D4_atoms_Å": "Ta 0.000 0.000 0.000; C -0.809 3.566 -2.517; C -0.315 2.324 -1.863; O -0.750 1.937 -0.723; N 0.590 1.572 -2.450; O 0.972 0.431 -1.812; H -0.619 4.422 -1.853; H -0.322 3.733 -3.487; H -1.898 3.481 -2.657; O -1.308 -0.102 1.446; O 0.964 -1.623 0.048; O -1.496 -0.648 -1.226; O 1.161 1.060 1.103; H 0.975 1.686 -3.406; H 1.025 1.976 1.458; H -2.242 -0.419 1.332; H -2.410 -0.508 -0.941; H 1.031 -2.374 -0.617; O 1.763 1.079 -4.972; H 1.208 1.202 -5.757; H 1.701 0.120 -4.766; O 0.542 3.493 2.120; H -0.392 3.206 2.288; H 0.479 4.160 1.420; O 1.393 -1.509 -3.791; H 1.177 -0.900 -3.050; H 0.526 -1.767 -4.180; O -4.597 0.284 -2.600; H -5.332 0.542 -3.176; H -3.792 0.259 -3.174; O -3.706 1.783 -0.407; H -4.032 1.360 -1.233; H -2.741 1.863 -0.526; O -1.128 -2.269 -4.733; H -1.570 -1.401 -4.561; H -1.325 -2.497 -5.654; O -1.775 -3.190 -2.122; H -1.700 -3.061 -3.090; H -1.608 -2.282 -1.761; O 1.014 -3.520 -1.790; H 1.292 -2.964 -2.551; H 0.037 -3.587 -1.901; O -2.146 0.046 -3.759; H -1.781 -0.140 -2.853; H -1.721 0.864 -4.056; O -3.950 -0.600 1.064; H -3.984 0.276 0.614; H -4.142 -1.244 0.344; O -4.456 -2.169 -1.230; H -4.558 -1.366 -1.788; H -3.645 -2.603 -1.562; O -1.908 2.358 2.572; H -2.616 2.704 2.009; H -1.696 1.472 2.187"}], "run_times": ["a search by a learned potential (OrbMol-v2, with a cheap continuum), with single points by B3LYP-D4 in C-PCM water in PySCF, 3 runs (3 to 14 atoms): 18 to 81 s each on 8 vCPUs (AMD EPYC, Intel Xeon).", "relaxation of the likeliest forms by B3LYP-D4 in C-PCM water, in PySCF, 2 runs (14 to 21 atoms): 387 to 544 s each on 8 vCPUs (AMD EPYC).", "a search by a learned potential (OrbMol-v2, with a cheap continuum), with single points and forces by B3LYP-D4 in C-PCM water in PySCF, 2 runs (20 to 24 atoms): 181 to 913 s each on 8 vCPUs (AMD EPYC).", "relaxation of the likeliest forms by B3LYP-D4 in C-PCM water, in PySCF, 3 runs (3 to 11 atoms): 17 to 96 s each on 4 vCPUs (AMD EPYC, Intel Xeon).", "vibrations by B3LYP-D4 in C-PCM water, in PySCF, 3 runs (3 to 11 atoms): 5 to 230 s each on 4 vCPUs (AMD EPYC, Intel Xeon).", "def2-TZVPD single points in PySCF, in four functionals in SMD water, and in ωB97M-V also in C-PCM and a vacuum, 13 runs (3 to 21 atoms): 11 to 799 s each on 4 vCPUs (AMD EPYC).", "vibrations by B3LYP-D4 in C-PCM water, in PySCF, 5 runs (14 to 21 atoms): 143 to 755 s each on 16 vCPUs (AMD EPYC).", "a search for forms with more bound waters by a learned potential (OrbMol-v2, with a cheap continuum), with single points by B3LYP-D4 in C-PCM water in PySCF, 2 runs (17 to 21 atoms): 41 to 48 s each on 8 vCPUs (AMD EPYC, Intel Xeon).", "a search of outer waters by a learned potential (OrbMol-v2, with a cheap continuum), 10 runs (46 to 57 atoms): 520 to 1,818 s each on 32 vCPUs (AMD EPYC, Intel Xeon).", "relaxation with outer waters by B3LYP-D4 in C-PCM water, in PySCF, 17 runs (46 to 57 atoms): 311 to 2,072 s each on 16 vCPUs (AMD EPYC, Intel Xeon).", "a search of outer waters by a learned potential (OrbMol-v2, with a cheap continuum), with a closed-shell stand-in for the centre, 7 runs (50 to 57 atoms): 758 to 1,730 s each on 32 vCPUs (AMD EPYC, Intel Xeon).", "def2-TZVPD single points in PySCF, in three functionals in SMD water, 7 runs (46 to 50 atoms): 587 to 1,145 s each on 16 vCPUs (AMD EPYC).", "vibrations with outer waters by B3LYP-D4 in C-PCM water, in PySCF, 9 runs (46 to 54 atoms): 1,331 to 2,411 s each on 32 vCPUs (AMD EPYC, Intel Xeon).", "def2-TZVPD single points in PySCF, in three functionals in SMD water, 3 runs (54 to 57 atoms): 895 to 1,031 s each on 32 vCPUs (AMD EPYC)."]}